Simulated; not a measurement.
{"formula": "CsYTeSe", "space_group": "R3m", "property": "band gap", "method": {"name": "HSE06, without phonons or spin–orbit coupling, but for the values that name the coupling", "program": "dft", "known_error": "In our tests on 150 semiconductors to which it gave 1 to 4 eV, HSE06 missed the measured gap by 0.3 eV on average, and was up to about 1 eV too narrow in ionic ones."}, "notes": ["The change that spin–orbit coupling makes to the gap is from HSE06 made self-consistent with it.", "In our tests on 16 gaps under 4 eV, HSE06 with the coupling was 0.2 eV narrower than measured on average, and it can be 1 eV narrower in an ionic crystal.", "Coordinates of k are in the reciprocal axes of the conventional cell."], "values": {"band_gap_eV": 2.2, "gap_type": "indirect", "valence_top_at": "Γ", "conduction_bottom_at": "zone-boundary point k = (0, 0.5, 1)", "least_direct_gap_eV": 2.56, "least_direct_gap_at": "Γ", "band_gap_with_spin_orbit_eV": 1.93, "least_direct_gap_with_spin_orbit_eV": 2.29}, "structure": {"cell": {"a": 4.331, "c": 26.116}, "sites": [["Cs", "3a", 0, 0, 0], ["Y", "3a", 0, 0, 0.1596], ["Te", "3a", 0, 0, 0.5617], ["Se", "3a", 0, 0, 0.769]], "relaxed_in": "r²SCAN+rVV10", "starting_structure": "a calculated one from the Alexandria database"}, "ground_state": {"method": "r²SCAN+rVV10", "program": "dft", "energy_above_hull_meV_per_atom": 34, "band_gap_eV": 1.8, "band_gap_with_spin_orbit_eV": 1.56, "magnetic_order": "none"}, "run_times": {"this_property": ["HSE06 single point with band energies (4 atoms, 81 k-points, bands at 3 k-points): 24 s on 16 vCPUs (Intel Xeon).", "HSE06 single point (4 atoms, 32 k-points): 11 s on 16 vCPUs (Intel Xeon).", "HSE06+SOC single point (4 atoms, 32 k-points): 40 s on 16 vCPUs (Intel Xeon).", "Together these used 20 vCPU-minutes."]}}